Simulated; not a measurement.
{"formula": "Nb2Cr4Si5", "space_group": "Ibam", "property": "surface energy and work function", "of": {"face": "(0 1 0)", "termination": "half a plane of Si, with CrSi at 0.99 Å beneath it as cut"}, "method": {"name": "r²SCAN on a slab", "program": "dft"}, "notes": ["The cut leaves half of one plane on each side, and a face that ends in a whole plane can have very different values.", "The cut breaks 21.9 Cr–Si (2.34 to 2.47 Å), 11.0 Nb–Si (2.70 to 2.72 Å), 8.2 Si–Si (2.34 to 2.44 Å) and 5.5 Cr–Cr (3.07 Å) bonds per nm², for the two new faces together.", "The slab is bare and stoichiometric. A learned potential (PET-OMat) chose its cut and starting positions, from which r²SCAN relaxed it.", "The remaining notes are on the crystal's structure and ground state.", "r²SCAN can give a metal moments that are too large, or that the real one lacks, and can choose the wrong order."], "caution": "Some of these results are doubtful; see the notes after them.", "structure": {"cell": {"a": 7.502, "b": 15.818, "c": 4.86}, "sites": [["Nb", "8j", 0.1211, 0.1423, 0], ["Cr", "8g", 0, 0.3085, 0.25], ["Cr", "8j", 0.2445, 0.4388, 0], ["Si", "4a", 0, 0, 0.25], ["Si", "8j", 0.0786, 0.564, 0], ["Si", "8j", 0.2065, 0.7876, 0]], "relaxed_in": "r²SCAN", "starting_structure": "a calculated one from the Materials Project", "slab": {"atoms": 88, "thickness_A": 15.8, "surface_cell": {"a": 7.5, "b": 9.72, "gamma": 89.9}}}, "values": {"surface_energy_J_per_m2": null, "work_function_eV": null}, "ground_state": {"method": "r²SCAN", "program": "dft", "energy_above_hull_meV_per_atom": 0, "magnetic_order": "antiferromagnetic"}, "notes_on_the_results": {"notes": ["The slab, or the cell that it's set against, may not have kept the crystal's state of spins and orbitals. So its figures are unreliable, and none is given as a value.", "The remaining notes are on the crystal's structure and ground state.", "In its magnetic order, a distortion strains the crystal by up to 0.2% and shifts atoms by up to 0.04 Å, which is averaged out in the structure that is given."], "on_the_method": {"known_error": "None applies, since it gives no value."}}, "run_times": {"this_property": ["The learned potential PET-OMat, first guess at the structure, which DFT may not use (22 atoms): 15 s on 4 vCPUs (Intel Xeon).", "The learned potential PET-OMat, screening and relaxations of candidate slabs, 5 runs: from 83 s (at most 96 atoms, 1 face) to 5.8 min (at most 96 atoms, 12 faces) on 16 vCPUs, summing to 15 min.", "r²SCAN relaxation in a fixed cell, 5 runs (spin-polarised, cell with vacuum): from 6.0 min (66 atoms, 20 k-points, 7 steps) to 25 min (88 atoms, 20 k-points, 12 steps) on 16 vCPUs (AMD EPYC), summing to 59 min.", "r²SCAN relaxation in a fixed cell (44 atoms, 32 k-points, spin-polarised, cell with vacuum, 6 steps): 10 s on one H100 GPU.", "r²SCAN single point, 9 runs (spin-polarised): from 3.1 min (22 atoms, 672 k-points) to 17 min (88 atoms, 48 k-points, cell with vacuum) on 16 vCPUs (AMD EPYC), summing to 66 min.", "r²SCAN single point, 2 runs (spin-polarised): 13 s (22 atoms, 720 k-points) and 21 s (44 atoms, 432 k-points) on one H100 GPU.", "Together these used 37 vCPU-hours and 45 s of an H100.", "These runs were for 6 cuts of its faces together."]}}